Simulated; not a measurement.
{"title": "A matched pair for the selective deposition of HfO₂: Hf(NMe₂)₄, with PhNMe₂ as the inhibitor, on W(110) and on Si₃N₄", "precursor": "Hf(NMe₂)₄ [tetrakis(dimethylamido)hafnium]", "inhibitor": "PhNMe₂ [N,N-dimethylaniline]", "co-reactant": "H₂O [water]", "series": ["Selective deposition: each precursor, after PhNMe₂ [N,N-dimethylaniline], on two surfaces. The first is bare W(110), and the second is amorphous Si₃N₄ with 4.3 NH₂ and 4.3 NH per nm²", "Selective deposition: Hf(NMe₂)₄ [tetrakis(dimethylamido)hafnium], after each inhibitor, on two surfaces. The first is bare W(110), and the second is amorphous Si₃N₄ with 4.3 NH₂ and 4.3 NH per nm²"], "method": "Plane-wave PAW DFT, on periodic slabs. Learned potentials quenched any glass and proposed the poses and paths, and r²SCAN+rVV10 refined the lowest, so it gives the structures, bond lengths and charges. The other functionals' energies are single points on those structures, with hybrids only where the slab has a gap. A lower pose or path may exist, and only a few sorts of first reaction were searched. On a layer those were up to three sorts at what is left of the surface, and one attack on the inhibitor.", "known_errors": "Such calculations failed our test of whether they predict a measured selectivity. A kinetic rule, which we fixed beforehand, turned their energies into a call of growth on one surface, on the other, or with no selectivity. It was right for 22 of 50 published cases (44%), where always saying “no selectivity” is right for 25. Of the 25 selective cases it got 6 and had 3 backwards, and it called 9 of the other 25 selective. Where all the functionals agreed it was right for 19 of 38. On 24 further cases it got 11, as does that same guess. This tests the slabs, the energies and that rule together, and says nothing of any one energy's accuracy. The simpler comparisons of rates that are given here weren't tested themselves, and neither they nor the methods' agreement should be read as a forecast of whether or where a film grows. Each surface is one small, ideal patch, which is taken to stay as it is. A rate is that of the most reactive site that was found, however scarce, so a face with few such sites can seem as reactive as one with many. Steps, grain boundaries, dirt, later reactions, the precursor's decomposition in the gas and the growth of nuclei are left out, so a ratio of first steps' rates isn't a film's selectivity. This method's transition states missed our check against measurements: r²SCAN+rVV10 put 18 of 19, mostly of small molecules on silicon and metals, lower against the gas than experiments do, and was off by 0.38 eV on average (76% of their mean size, or 3.7 decades in a rate at 250 °C), and rev-vdW-DF2 by 0.30 eV (59%). A second check judged r²SCAN+rVV10's mean errors by pass marks that we fixed beforehand. Its measurements are mostly of small molecules, and its desorptions mostly of weakly bound ones, near 200 K. The 55 free-energy barriers to desorption from metals were 22% off, mostly too high, which passes, but is no better than guessing one value for all (rev-vdW-DF2 was 30% off, mostly too low, and misses). Without Au and Ag r²SCAN+rVV10's error is 32%, which would miss. The 31 on bare oxides and graphite were 18% off, which passes (rev-vdW-DF2 was 29% off, and misses). The 20 prefactors of desorption were 1.5 decades off, mostly too high, which only just passes, but is no better than guessing one value for all. The 16 free-energy barriers to a first reaction on metals were 26% off, mostly too low, which misses (rev-vdW-DF2 was 26% off, mostly too low, and misses). The 14 free-energy barriers to a layer's decomposition on metals were 51% off, mostly too high, which misses, and is no better than guessing one value for all (rev-vdW-DF2 was 50% off, and misses). The worst was four times too high, in a perfect layer that left its fragments no free site, and 3 more layers gave no value. The 10 chances that a precursor reacts at a collision were 4.2 decades off, too high in 8, which misses, and is no better than guessing one value for all (rev-vdW-DF2 was 4.0 decades off, too high in 8, and misses). About half of those references are our estimates from the dose that saturates a face, whereas the calculation is for its best site. The 12 chances that H₂ or CH₄ reacts at a collision with a metal were 1.6 decades off, too high in 12, which passes (rev-vdW-DF2 was 1.0 decades off, too high in 10, and passes). The 43 full layers' densities were 27% off, which misses. On metals the outcome was right for 42 of 43 molecules that react on heating, and 18 of 27 that leave whole, which misses. Another 5 of its slowest cases hadn't ended. No rate was checked for a precursor of Mo, Ru or Hf, on a native oxide, or for any precursor on a layer. The Si₃N₄ slab isn't in its lowest form. The values here count from the slab as it was prepared, unless they say otherwise.", "definitions": "Energies are electronic ones, in eV, with no zero-point term. A binding energy, a top and a reaction energy count from the surface and the molecule apart, and are negative where they lie lower. A reaction's top is its highest saddle, or what stands in for one, and its products may lie higher still. Its barrier is that top above the whole molecule's bound state, as it's given. No barrier was searched between that state and the gas or a path's start, so the desorption barrier is taken as the binding's size. A reaction's values are those of the site where its path was followed, and its product may lie lower at another. A table of the fastest reaction's rates takes each method's own fastest at each temperature. But on a layer each reaction's way in from the gas was followed too, and gives the top where it's the harder step. A layer's loss counts from the intact layer, with any co-reactant apart. It's that of one of the better-held molecules, so a weaker one may go sooner, and the last ones later. A method that has no value for it is given r²SCAN+rVV10's in the fates. Those and the uptakes are a freshly dosed layer's, before any co-reactant. A star marks what is bound to the surface, and ·H a molecule or ligand that has taken up a hydrogen.", "rates": {"about": "Rates are by transition-state theory, from each named method's energies on r²SCAN+rVV10's structures, with a value for each temperature. The spread is the range of the methods' logarithms. rev-vdW-DF2 and optB88-vdW are close kin, so their agreement shows little. Gases are ideal, with their translation, rigid rotation, symmetry number and spin. Calculated vibrations are r²SCAN+rVV10's harmonic ones, of the whole molecule and of the surface's light atoms that it engages. A small imaginary one counts as real, and any under 50 cm⁻¹ is raised to that. Estimated vibrations come from a rule of ours, which turns a gas's rigid motions into soft vibrations and is fitted to calculated ones, so their prefactors are only typical ones. On 919 calculated states, most of them outside that fit, it misses the free energy's thermal part by 12% on average (about 13-fold in a rate at 280 °C), and by far more with bulky ligands, so it's shifted to match a like calculated state where there is one. For a bulky precursor that is bonded or reacting on an insulator's layer, that shift instead comes from fits of ours to how tightly its structure is held, made on about 4,000 calculated states. With each face left out in turn, they miss those states' thermal part by 5% on average (about threefold in a rate at 250 °C). They're less sure in the most crowded states, and at a top that is no saddle. On a conductor's layer the same fits are used, and are less sure, since they were made on insulators. They're corrected there by half of their mean miss on the clean face, for that precursor or else for others. Every site is taken to cover 0.2 nm², to match the calculated one, to ignore its neighbours and to trap each molecule that strikes it while it's empty. Desorption follows from that by detailed balance. “At once” marks a constant over kT/h, about 10¹³ s⁻¹, where this theory fails and no spread is given. A reaction's rate is how fast an unreacted site is converted for good, if that were its only reaction. A product can fall back until its by-product leaves, or until a further step uses it up, which is assumed to take a second. Only the time that a site spends unreacted is counted, so a rate can exceed that step's. A layer's group that leaves as a molecule counts as lost only once it's in the gas. An H atom that splits off an arriving molecule on a metal is assumed not to return. The rate includes the wait for a molecule, so it can't exceed the collisions, and methods that all reach that limit may still differ on the barrier. Tunnelling, other conformers and a weakly bound molecule's free gliding are left out, so the spread isn't the whole error. These are single steps on an ideal face, and not rates of growth.", "celsius": [150, 250, 350], "pressures_Pa": {"precursor": 10, "inhibitor": 100, "co-reactant": 100}}, "surfaces": {"W(110)": {"is": "bare W(110)", "work_function_eV": {"r²SCAN+rVV10": 4.99}}, "Si₃N₄": {"is": "amorphous Si₃N₄ with 4.3 NH₂ and 4.3 NH per nm²", "note": "This is one patch of 1.2 nm² of one glass, whose sites differ from each other and from other patches'. Its top has tetrahedra that share an edge, which may be unusually reactive.", "slab's_band_edges_from_the_vacuum_eV": {"r²SCAN+rVV10": {"highest_filled": -4.53, "lowest_empty": -0.76}, "HSE06-D3(BJ)": {"highest_filled": -5.15, "lowest_empty": -0.75}}}}, "precursor_on_the_clean_surfaces": {"W(110)": {"cell": "1.13 nm², 64 atoms before the gas, 3×3 k-points and 510 eV", "whole_molecule": {"held_by": "3 bonds between its Hf and the face's W and 3 bonds between its N and the face's W", "shortest_distances_Å": {"its Hf to the face's W": 2.97, "its N to the face's W": 2.3}, "its_most_stretched_bond": "Hf–N, by 7%", "bader_charge_of_the_bound_molecule_e": -0.37, "binding_energy_eV": {"r²SCAN+rVV10": -4.02, "rev-vdW-DF2": -3.41, "optB88-vdW": -3.36, "spread": "0.66 eV (16%)"}, "vibrations": "calculated", "desorption": {"log10_prefactor_per_second_at_250_C": 23.8, "log10_rate_constant_per_second": {"r²SCAN+rVV10": [-23.7, -14.6, -8.5], "rev-vdW-DF2": [-16.6, -8.8, -3.6], "optB88-vdW": [-15.9, -8.3, -3.2], "spread": [7.8, 6.3, 5.3]}}}, "fastest_reaction_by_r²SCAN+rVV10_at_250_C": {"equation": "Hf(NMe₂)₄ → C₈H₂₃HfN₄* + H*, by C–H scission", "sort": "scission of one of its C–H bonds", "lengths_at_its_top_Å": {"C–H, parting": 1.48}, "bader_charge_of_the_gas's_atoms_at_its_end_e": -1.24, "barrier_eV": {"r²SCAN+rVV10": 0.4, "rev-vdW-DF2": 0.37, "optB88-vdW": 0.44, "spread": "0.07 eV (18%)"}, "top_eV": {"r²SCAN+rVV10": -3.62, "rev-vdW-DF2": -3.04, "optB88-vdW": -2.92, "spread": "0.70 eV (19%)"}, "reaction_energy_eV": {"r²SCAN+rVV10": -4.89, "rev-vdW-DF2": -4.13, "optB88-vdW": -3.96, "spread": "0.93 eV (19%)"}, "vibrations": "calculated", "log10_prefactor_per_second_at_250_C": 13.2}, "log10_rate_of_the_fastest_reaction_per_site_per_second": {"r²SCAN+rVV10": [4.1, 4.1, 4.0], "rev-vdW-DF2": [4.1, 4.1, 4.0], "optB88-vdW": [4.1, 4.1, 4.0], "spread": [0.0, 0.0, 0.0]}, "other_reactions": [{"equation": "Hf(NMe₂)₄ → Hf(NMe₂)₃* + NMe₂*", "doubts": ["Some of these results are doubtful; see the notes after them."], "r²SCAN+rVV10": {"reaction_energy_eV": -4.24}, "notes_on_the_results": {"doubts": ["At 250 °C its product mostly falls back.", "One of its bonds parts where no saddle was located, so its saddle is that of another stage."]}}]}, "Si₃N₄": {"cell": "1.16 nm², 105 atoms before the gas, 1×1 k-points and 510 eV", "doubts": ["Some of these results are doubtful; see the notes after them."], "whole_molecule": {"held_by": "1 bond between its N and the face's Si and 2 bonds between its Hf and the face's N", "shortest_distances_Å": {"its N to the face's Si": 1.94, "its Hf to the face's N": 2.43}, "its_most_stretched_bond": "Hf–N, by 20%", "bader_charge_of_the_bound_molecule_e": -0.08, "binding_energy_eV": {"r²SCAN+rVV10": -1.25, "rev-vdW-DF2": -0.98, "optB88-vdW": -1.29, "HSE06-D3(BJ)": -1.34, "ωB97M-V": -1.46, "spread": "0.48 eV (38%)"}, "vibrations": "calculated", "desorption": {"log10_prefactor_per_second_at_250_C": 23.6, "log10_rate_constant_per_second": {"r²SCAN+rVV10": [10.5, 13.0, "at once"], "rev-vdW-DF2": ["at once", "at once", "at once"], "optB88-vdW": [9.9, 12.6, "at once"], "HSE06-D3(BJ)": [9.3, 12.1, "at once"], "ωB97M-V": [7.9, 10.9, 13.0]}}}, "fastest_reaction_by_r²SCAN+rVV10_at_250_C": {"equation": "N–H* + Hf(NMe₂)₄ → N–Hf(NMe₂)₃* + HNMe₂", "doubts": ["Some of these results are doubtful; see the notes after them."], "sort": "exchange of its NMe₂ with the face's N–H", "lengths_at_its_top_Å": {"N–H, parting": 1.32, "H–N, forming": 1.27, "Hf–N, forming": 2.56}, "barrier_eV": {"r²SCAN+rVV10": 0.34, "rev-vdW-DF2": 0.35, "optB88-vdW": 0.35, "HSE06-D3(BJ)": 0.41, "ωB97M-V": 0.47, "spread": "0.13 eV (38%)"}, "top_eV": {"r²SCAN+rVV10": -0.91, "rev-vdW-DF2": -0.63, "optB88-vdW": -0.94, "HSE06-D3(BJ)": -0.93, "ωB97M-V": -0.99, "spread": "0.36 eV (40%)"}, "reaction_energy_with_the_by_product_in_the_gas_eV": {"r²SCAN+rVV10": -0.33, "rev-vdW-DF2": -0.21, "optB88-vdW": -0.4, "HSE06-D3(BJ)": -0.52, "ωB97M-V": -0.39, "spread": "0.31 eV (94%)"}, "the_same_with_the_product_settled_to_a_lower_form_which_the_rates_do_not_use_eV": {"r²SCAN+rVV10": -1.11, "rev-vdW-DF2": -0.92, "optB88-vdW": -1.14, "HSE06-D3(BJ)": -1.28, "ωB97M-V": -1.27, "spread": "0.36 eV (32%)"}, "desorption_barrier_of_the_by_product_eV": {"r²SCAN+rVV10": 0.65, "rev-vdW-DF2": 0.51, "optB88-vdW": 0.64, "HSE06-D3(BJ)": 0.53, "ωB97M-V": 0.73, "spread": "0.22 eV (34%)"}, "vibrations": "calculated", "log10_prefactor_per_second_at_250_C": 13.1, "notes_on_the_results": {"doubts": ["A neighbouring proton served, and at the path's end its group hasn't got the reacting group's own in return.", "On its path the molecule comes near its periodic image, so the values include that contact."]}}, "log10_rate_of_the_fastest_reaction_per_site_per_second": {"r²SCAN+rVV10": [3.3, 1.8, 0.5], "rev-vdW-DF2": [0.6, -0.8, -1.7], "optB88-vdW": [3.8, 2.1, 0.8], "HSE06-D3(BJ)": [3.8, 2.1, 0.7], "ωB97M-V": [3.9, 2.6, 1.1], "spread": [3.3, 3.4, 2.8]}, "other_reactions": [{"equation": "Hf(NMe₂)₄ → HfC₈H₂₄N₄*, with new covalent bonds, with further changes of bonds", "doubts": ["Some of these results are doubtful; see the notes after them."], "r²SCAN+rVV10": {"reaction_energy_eV": -2.14}, "notes_on_the_results": {"doubts": ["Bonds other than its own changed too, and the energies include that.", "Its reaction energy is that of a lower form of the product, to which no way was calculated."]}}], "notes_on_the_results": {"doubts": ["The bound molecule has a bond far longer than in the gas (Hf–N, by 20%), so it's only loosely called whole."]}}}, "inhibitor_on_the_clean_surfaces": {"W(110)": {"cell": "1.13 nm², 64 atoms before the gas, 3×3 k-points and 510 eV", "whole_molecule": {"held_by": "9 bonds between its C and the face's W and 1 bond between its N and the face's W", "shortest_distances_Å": {"its C to the face's W": 2.19, "its N to the face's W": 2.33}, "its_most_stretched_bond": "N–C, by 6%", "bader_charge_of_the_bound_molecule_e": -1.16, "binding_energy_eV": {"r²SCAN+rVV10": -3.79, "rev-vdW-DF2": -3.26, "optB88-vdW": -2.99, "spread": "0.80 eV (21%)"}, "vibrations": "calculated", "desorption": {"log10_prefactor_per_second_at_250_C": 20.5, "log10_rate_constant_per_second": {"r²SCAN+rVV10": [-25.0, -16.2, -10.4], "rev-vdW-DF2": [-18.7, -11.2, -6.1], "optB88-vdW": [-15.5, -8.6, -3.9], "spread": [9.5, 7.6, 6.5]}}}, "fastest_reaction_by_r²SCAN+rVV10_at_250_C": {"equation": "PhNMe₂ → C₈H₁₀N* + H*, by C–H scission", "sort": "scission of one of its C–H bonds", "lengths_at_its_top_Å": {"C–H, parting": 1.44}, "bader_charge_of_the_gas's_atoms_at_its_end_e": -2.11, "barrier_eV": {"r²SCAN+rVV10": 0.83, "rev-vdW-DF2": 0.8, "optB88-vdW": 0.9, "spread": "0.10 eV (12%)"}, "top_eV": {"r²SCAN+rVV10": -2.96, "rev-vdW-DF2": -2.46, "optB88-vdW": -2.09, "spread": "0.87 eV (29%)"}, "reaction_energy_eV": {"r²SCAN+rVV10": -4.55, "rev-vdW-DF2": -3.88, "optB88-vdW": -3.47, "spread": "1.08 eV (24%)"}, "vibrations": "calculated", "log10_prefactor_per_second_at_250_C": 13.0}, "log10_rate_of_the_fastest_reaction_per_site_per_second": {"r²SCAN+rVV10": [4.8, 5.3, 5.3], "rev-vdW-DF2": [5.0, 5.3, 5.3], "optB88-vdW": [4.0, 5.2, 5.3], "spread": [1.0, 0.1, 0.0]}}, "Si₃N₄": {"cell": "1.16 nm², 105 atoms before the gas, 1×1 k-points and 510 eV", "whole_molecule": {"held_by": "no bond or hydrogen bond, going by distances", "shortest_distances_Å": {"its H to the face's H": 2.02}, "bader_charge_of_the_bound_molecule_e": -0.02, "binding_energy_eV": {"r²SCAN+rVV10": -0.8, "rev-vdW-DF2": -0.71, "optB88-vdW": -0.93, "HSE06-D3(BJ)": -0.9, "ωB97M-V": -0.9, "spread": "0.22 eV (28%)"}, "vibrations": "calculated", "desorption": {"log10_prefactor_per_second_at_250_C": 17.5, "log10_rate_constant_per_second": {"r²SCAN+rVV10": [9.3, 10.9, 11.9], "rev-vdW-DF2": [10.3, 11.7, 12.6], "optB88-vdW": [7.7, 9.6, 10.8], "HSE06-D3(BJ)": [8.1, 9.9, 11.1], "ωB97M-V": [8.1, 9.9, 11.1], "spread": [2.6, 2.1, 1.8]}}}, "reactions": "None was found, of the sorts that are searched."}}, "inhibitor_layers": {"W(110)": {"form": "a layer of C₈H₁₀N from PhNMe₂, held by C–W and N–W bonds (PhNMe₂ → C₈H₁₀N* + ½ H₂)", "doubts": ["Some of these results are doubtful; see the notes after them."], "molecules_in_the_cell": 3, "molecules_per_nm2": 2.0, "height_Å": 4.3, "bonds_to_the_face": {"C–W": {"for_each_molecule": 11.3, "mean_Å": 2.4}, "N–W": {"for_each_molecule": 1.0, "mean_Å": 2.2}}, "share_of_the_face_hidden_from_above": 0.94, "widest_opening_from_above_Å": 1.7, "widest_opening_with_one_missing_Å": 6.1, "energy_of_adding_the_first_eV": {"r²SCAN+rVV10": -3.49, "rev-vdW-DF2": -3.0, "optB88-vdW": -2.69, "spread": "0.80 eV (23%)"}, "loss_by_H₂O": {"equation": "C₈H₁₀N* + H₂O → PhNMe₂ + OH*", "doubts": ["Some of these results are doubtful; see the notes after them."], "top_eV": {"r²SCAN+rVV10": 1.07, "rev-vdW-DF2": 1.13, "optB88-vdW": 1.08, "spread": "0.06 eV (6%)"}, "reaction_energy_with_the_by_product_in_the_gas_eV": {"r²SCAN+rVV10": 1.77, "rev-vdW-DF2": 1.44, "optB88-vdW": 1.06, "spread": "0.71 eV (40%)"}, "vibrations": "calculated", "log10_rate_per_molecule_per_second": {"r²SCAN+rVV10": [-13.5, -9.2, -7.0], "rev-vdW-DF2": [-11.6, -9.1, -7.3], "optB88-vdW": [-11.0, -8.6, -6.9], "spread": [2.5, 0.6, 0.4]}, "notes_on_the_results": {"doubts": ["Another proposed path, which might be lower, came to nothing in DFT.", "A stretch of its way has no located saddle, and a higher one may lie there.", "The layer is crowded, in that its weakest molecule gains 0.9 eV less than a lone one in r²SCAN+rVV10. Any one molecule's loss can relieve that, so a fast loss may only thin the layer."]}}, "notes_on_the_results": {"doubts": ["The program warned of the cell with 4 molecules (density in vacuum)."]}}, "Si₃N₄": {"no_layer": "No layer was built, since by r²SCAN+rVV10 the whole molecule leaves within a second even at 100 °C, and no reaction that was found would leave a lasting product within an hour at 1 kPa and up to 400 °C."}}, "precursor_on_a_full_layer": {"W(110)": {"cell": "1.48 nm², with 141 atoms in the slab and its layer, 2×2 k-points and a cutoff of 510 eV", "not_searched": ["No attack on the inhibitor was searched, since none of the usual sorts suits it and this precursor."], "whole_molecule": {"held_by": "no bond or hydrogen bond, going by distances", "shortest_distances_Å": {"its N to an inhibitor's H": 2.59}, "height_of_its_Hf_above_the_undisturbed_layer's_highest_heavy_atom_Å": 3.0, "bader_charge_of_the_bound_molecule_e": -0.01, "binding_energy_eV": {"r²SCAN+rVV10": -0.91, "rev-vdW-DF2": -0.76, "optB88-vdW": -1.05, "spread": "0.29 eV (32%)"}, "vibrations": "estimated", "desorption": {"log10_prefactor_per_second_at_250_C": 19.1, "log10_rate_constant_per_second": {"r²SCAN+rVV10": [9.5, 11.4, 12.6], "rev-vdW-DF2": [11.3, 12.8, "at once"], "optB88-vdW": [7.9, 10.1, 11.5], "spread": [3.4, 2.7, null]}}}, "fastest_reaction_by_r²SCAN+rVV10_at_250_C": {"equation": "Hf(NMe₂)₄ → C₈H₂₃HfN₄* + H*, by C–H scission", "doubts": ["Some of these results are doubtful; see the notes after them."], "sort": "scission of one of its C–H bonds", "lengths_at_its_top_Å": {"C–H, parting": 1.67}, "barrier_eV": {"r²SCAN+rVV10": 1.37, "rev-vdW-DF2": 1.48, "optB88-vdW": 1.5, "spread": "0.13 eV (9%)"}, "top_eV": {"r²SCAN+rVV10": 0.46, "rev-vdW-DF2": 0.72, "optB88-vdW": 0.45, "spread": "0.27 eV (59%)"}, "reaction_energy_eV": {"r²SCAN+rVV10": -0.34, "rev-vdW-DF2": -0.05, "optB88-vdW": -0.32, "spread": "0.29 eV (85%)"}, "vibrations": "estimated", "log10_prefactor_per_second_at_250_C": 9.8, "notes_on_the_results": {"doubts": ["By r²SCAN+rVV10 at 250 °C its H could return within a second, so its rate holds only if that H is carried off."]}}, "log10_rate_of_the_fastest_reaction_per_site_per_second": {"r²SCAN+rVV10": [-9.7, -8.9, -8.3], "rev-vdW-DF2": [-12.8, -11.4, -10.4], "optB88-vdW": [-9.6, -8.8, -8.2], "spread": [3.2, 2.6, 2.2]}}}, "precursor_on_a_layer_with_one_molecule_missing": {"W(110)": {"cell": "1.48 nm², with 122 atoms in the slab and its layer, 2×2 k-points and a cutoff of 510 eV", "not_searched": ["No further reaction was searched, since in the learned potential the precursor reacts freely with the face itself."], "whole_molecule": {"held_by": "bonding of its Hf to the face's W and bonding of its N to the face's W", "shortest_distances_Å": {"its N to the face's W": 2.34, "its Hf to the face's W": 2.98}, "height_of_its_Hf_above_the_undisturbed_layer's_highest_heavy_atom_Å": -0.5, "bader_charge_of_the_bound_molecule_e": -0.32, "binding_energy_eV": {"r²SCAN+rVV10": -1.27, "rev-vdW-DF2": -0.79, "optB88-vdW": -0.92, "spread": "0.48 eV (38%)"}, "vibrations": "estimated", "desorption": {"log10_rate_constant_per_second": {"r²SCAN+rVV10": [10.9, "at once", "at once"], "rev-vdW-DF2": ["at once", "at once", "at once"], "optB88-vdW": ["at once", "at once", "at once"]}}}, "fastest_reaction_by_r²SCAN+rVV10_at_250_C": {"equation": "Hf(NMe₂)₄ → C₈H₂₃HfN₄* + H*, by C–H scission", "doubts": ["Some of these results are doubtful; see the notes after them."], "sort": "scission of one of its C–H bonds", "lengths_at_its_top_Å": {"C–H, parting": 1.44}, "barrier_eV": {"r²SCAN+rVV10": 0.42, "rev-vdW-DF2": 0.45, "optB88-vdW": 0.57, "spread": "0.15 eV (36%)"}, "top_eV": {"r²SCAN+rVV10": -0.85, "rev-vdW-DF2": -0.34, "optB88-vdW": -0.35, "spread": "0.51 eV (60%)"}, "reaction_energy_eV": {"r²SCAN+rVV10": -2.02, "rev-vdW-DF2": -1.46, "optB88-vdW": -1.5, "spread": "0.56 eV (28%)"}, "vibrations": "estimated", "log10_prefactor_per_second_at_250_C": 13.2, "notes_on_the_results": {"doubts": ["By r²SCAN+rVV10 at 250 °C its H could return within a second, so its rate holds only if that H is carried off."]}}, "log10_rate_of_the_fastest_reaction_per_site_per_second": {"r²SCAN+rVV10": [2.0, -0.1, -1.4], "rev-vdW-DF2": [-4.0, -4.9, -5.5], "optB88-vdW": [-3.9, -4.9, -5.4], "spread": [6.0, 4.8, 4.1]}}}, "comparison": {"about": "These are calculated steps on ideal slabs, and no forecast of whether or where a film grows, even where the methods agree. A rule that we built on such steps called 22 of 50 published cases of selective deposition rightly (44%), where always saying “no selectivity” gets 25. What follows comes from the same states as the rates above. The precursor's uptake is how often an empty site gains it for at least a second. Where the bound molecule stays that long, every collision is assumed to count, less any that a calculated saddle before that state turns back. Otherwise it's the collisions times the chance of its likeliest reaction that leaves its central atom there. It has a range where a product can fall back or carry that atom off, or where the whole molecule, if it ignored its neighbours, would fill most sites but leaves within a second, as the further step that uses that state up takes a second or no time. Where r²SCAN+rVV10 has a by-product leave within that second, its calculated exit is the further step, and gives no range. By our own criterion the inhibitor stays where a lone molecule takes the layer's form within 100 s at 100 Pa, and then can't return to the gas within a second. A form that loses an H to a metal, or an acidic one to a bare metallic nitride's N or a metal's adsorbed O (whose hop to the metal is assumed), stays instead unless it's over 0.2 eV uphill in free energy, with that H adsorbed or gone as H₂ at 0.1 Pa, and always where we lack the H's energy. The layer is then taken to be complete, unless heat removes one of its molecules, or takes one over the top of a scission on a metal (other than a β hydrogen's), within a second, which may only thin it, and the precursor then has no rate. Nor has it where a form that wouldn't last crosses such a top, or loses one of two fragments other than H, sooner than it returns to the gas. Otherwise, where no form stays the surface is taken to be clean, though a few molecules may still break there, and where only another form does, whose layer wasn't calculated, the precursor has no rate. A layer is full by our own cut-off on what a further molecule gains, and a missing molecule's site is as it was before the inhibitor came. Further bonds, cross-links and reactions of a molecule's leftover ligands are left out, and only a few sorts of loss were searched. A form that has given off a by-product is assumed not to return, though on a hydroxylated oxide it might, by taking a neighbouring OH's proton.", "the_inhibitor's_fate": {"W(110)": {"note": "These leave out its decomposition, which has no calculated rate.", "r²SCAN+rVV10": ["stays unless it decomposes", "stays unless it decomposes", "stays unless it decomposes"], "rev-vdW-DF2": ["stays unless it decomposes", "stays unless it decomposes", "stays unless it decomposes"], "optB88-vdW": ["stays unless it decomposes", "stays unless it decomposes", "stays unless it decomposes"]}, "Si₃N₄": {"r²SCAN+rVV10": ["doesn't stay", "doesn't stay", "doesn't stay"], "rev-vdW-DF2": ["doesn't stay", "doesn't stay", "doesn't stay"], "optB88-vdW": ["doesn't stay", "doesn't stay", "doesn't stay"], "HSE06-D3(BJ)": ["doesn't stay", "doesn't stay", "doesn't stay"], "ωB97M-V": ["doesn't stay", "doesn't stay", "doesn't stay"]}}, "log10_of_the_precursor's_uptake_on_W(110)_over_that_on_Si₃N₄": {"without the inhibitor": {"r²SCAN+rVV10": [0.8, 2.3, 3.5], "rev-vdW-DF2": [3.5, 4.9, 5.8], "optB88-vdW": [0.3, 1.9, 3.3], "spread": [3.2, 3.0, 2.5]}}, "at_250_C": {"the inhibitor": "By r²SCAN+rVV10, on W(110) the inhibitor stays unless it decomposes, and on Si₃N₄ it doesn't stay. On W(110) no rate is given for the layer's loss by heat.", "without the inhibitor": "By r²SCAN+rVV10, on W(110) the precursor binds by 4.0 eV and stays, and is assumed to be taken up at every collision, which is an upper limit, as any barrier on its way in is left out. On Si₃N₄ the precursor is taken up by reacting (N–H* + Hf(NMe₂)₄ → N–Hf(NMe₂)₃* + HNMe₂), at about 10^2 s⁻¹. Its calculated uptake is at least tenfold faster on W(110) by all 3 methods. It's over 1 s⁻¹ on both by r²SCAN+rVV10 and optB88-vdW."}}, "run_times": {"about": "Measured hours of all the calculations that this pair draws on, most of which other records share. A card is a GPU.", "programs": ["dft", "dft", "PET-MAD-S 1.6.0", "simple-dftd3 1.7"], "r²SCAN+rVV10": {"core_hours": 1388.83}, "rev-vdW-DF2": {"core_hours": 117.08}, "optB88-vdW": {"core_hours": 101.5}, "HSE06-D3(BJ)": {"core_hours": 0.05, "card_hours": 0.06}, "ωB97M-V": {"core_hours": 0.12, "card_hours": 0.11}, "searches, and other runs": {"core_hours": 259.33, "card_hours": 0.11}}}